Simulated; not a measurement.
{"formula": "Cs2BaCl4", "space_group": "Pbam", "property": "refractive index and optical absorption", "method": {"name": "r²SCAN+rVV10 by independent particles, moved to HSE06's gap, without excitons, local fields, phonons or spin–orbit coupling", "program": "dft", "known_error": "In our tests on 54 crystals with direct gaps over 1.2 eV, it missed the refractive index measured below the gap by 3% on average, while Abbe numbers were about a quarter too high, and absorption near the edge was often only half the measured."}, "notes": ["The onsets rest on HSE06's gap, which is too narrow in such halides, and leave out excitons, which lower a real edge and so take back part of that error. In our tests on five, that gap lay from 1.5 eV under the measured edge of absorption to 0.3 above it.", "The remaining notes are on the crystal's structure and ground state.", "The gap of a halide in r²SCAN+rVV10 is typically 25 to 35% too narrow, by our tests."], "structure": {"cell": {"a": 8.497, "b": 13.223, "c": 4.871}, "sites": [["Cs", "4g", 0.0706, 0.3198, 0], ["Ba", "2b", 0, 0, 0.5], ["Cl", "4g", 0.212, 0.0517, 0], ["Cl", "4h", 0.1506, 0.7937, 0.5]], "relaxed_in": "r²SCAN+rVV10", "starting_structure": "a calculated one from the Alexandria database"}, "values": {"refractive_index_at_long_wavelengths": 1.6, "electronic_permittivity": 2.57, "refractive_index_at_589_nm": 1.62, "refractive_index_at_589_nm_by_polarisation": {"along a": 1.62, "along b": 1.62, "along c": 1.63}, "birefringence_at_long_wavelengths": 0.011, "birefringence_at_589_nm": 0.011, "abbe_number": 48, "onset_of_direct_absorption_at_1_per_μm_eV": 6.31, "onset_above_band_gap_eV": 0.05, "onset_of_direct_absorption_at_10_per_μm_eV": 7.09, "direct_absorption_at_589_nm_per_μm": 0, "efficiency_of_an_ideal_solar_cell_0.5_μm_thick_by_direct_absorption_percent": 0.0}, "ground_state": {"method": "r²SCAN+rVV10", "program": "dft", "energy_above_hull_meV_per_atom": 52, "magnetic_order": "none"}, "notes_on_the_results": {"notes": ["Every transition is moved up by 0.85 eV, which makes the least direct gap 6.26 eV, as in HSE06. That is also its band gap.", "The transition across r²SCAN+rVV10's least direct gap, at Γ, is allowed: its Kane energy 2|p|²/m is 2.09 eV, as a mean over polarisations (3.4 along a, 2.8 along b and 0.00 along c). That is summed over the 2 transitions within about 0.03 eV of the lowest.", "Some polarisation reaches 1 per μm at 6.28 eV, and at 6.38 eV all of them do, a spread of 0.10 eV. By axis, it is first reached at 6.28 eV along a, 6.29 eV along b and 6.38 eV along c.", "Up to 13 eV, the mean ε₂, smoothed by 0.1 eV, has peaks of 2.8 at 7.9 eV, 3.2 at 9.2 eV and 3.4 at 10.1 eV.", "The remaining notes are on the crystal's structure and ground state.", "Another structure of this formula, one from the Materials Project in space group I-42d, lies 21 meV per atom below the crystal."]}, "run_times": {"this_property": ["HSE06 single point with band energies (14 atoms, 18 k-points, bands at 7 k-points): 24 s on 16 vCPUs (Intel Xeon).", "r²SCAN+rVV10 single point with independent-particle optics (14 atoms, 36 k-points, 18-point k-mesh for the optics, 158 bands, k·p interpolation between the k-points): 2.3 min on 4 vCPUs (Intel Xeon).", "r²SCAN+rVV10 single point with independent-particle optics (14 atoms, 36 k-points, 1 k-point for the optics, 59 empty bands): 56 s on 4 vCPUs (Intel Xeon).", "Together these used 19 vCPU-minutes."]}}